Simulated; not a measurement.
{"formula": "ZnSe", "space_group": "Fm-3m", "property": "Bader charges", "method": {"name": "r²SCAN, with Bader's analysis of the density", "program": "our DFT code", "known_error": "In our tests on over 100 crystals, our DFT code's and VASP's mean charges of an element differed by 0.01 e in the median, and by about 0.3 e at most, in perchlorates, where our DFT code's match a calculation with all the electrons."}, "notes": ["A Bader charge is not an oxidation state: in a salt it's usually smaller, and in an alloy it also counts how the atoms share the space.", "Our own script averages the atoms' charges, and gives any maximum of the density on a bond between two like atoms of a non-metal or metalloid to those atoms.", "Electrons between the atoms, as in an electride, count as an atom's unless the density has a maximum there."], "values": {"mean_charges_e": {"Zn": 0.91, "Se": -0.91}, "mean_basin_volumes_Å3": {"Zn": 12.2, "Se": 25.3}}, "structure": {"cell": {"a": 5.316}, "sites": [["Zn", "4a", 0, 0, 0], ["Se", "4b", 0.5, 0.5, 0.5]], "relaxed_in": "r²SCAN", "starting_structure": "a calculated one from the Materials Cloud three-dimensional crystals database, as copied in the data set Massive Atomic Diversity"}, "ground_state": {"method": "r²SCAN", "program": "our DFT code", "energy_above_hull_meV_per_atom": 319, "magnetic_order": "none"}, "notes_on_the_results": {"notes": ["The remaining notes are on the crystal's structure and ground state.", "The crystal lies 319 meV per atom above another structure of this formula, a measured one (COD 9008857) in space group F-43m."]}, "run_times": {"this_property": ["Our DFT code, r²SCAN single point with Bader charges (2 atoms, 18×18×18 k-mesh): 6 s on 4 vCPUs (AMD EPYC)."]}}